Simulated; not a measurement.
{"formula": "CoPd12Au3", "space_group": "P4/mmm", "property": "electric field gradients and quadrupole couplings", "method": {"name": "r²SCAN", "program": "dft", "known_error": "In our tests on 74 crystals, none a known magnet or with a U, 83 quadrupole couplings lay typically 10% from the measured ones, but small ones can be far off, and in four salts with nearly degenerate d orbitals Fe's Mössbauer splittings were mostly 1.6 to 3 times too large."}, "notes": ["Spin–orbit coupling is left out, which can move the gradients at and beside Au. In our tests it moved some heavy elements' by next to nothing, and Bi's in Bi₂Se₃ by over half.", "The gradients are those of the magnetic state, whose order, uneven filling of the orbitals or slight distortion can give a site a gradient or an asymmetry that the structure's symmetry forbids. An NQR line leaves out the hyperfine field of that order, which would split it.", "The remaining notes are on the crystal's structure and ground state.", "r²SCAN puts the magnetic metals Cr, Fe and Co too low in energy beside many of their compounds, so one that has been made can seem unstable, most of all where that element is among its competing phases.", "r²SCAN can give a metal moments that are too large, or that the real one lacks, and can choose the wrong order."], "caution": "Some of these results are doubtful; see the notes after them.", "structure": {"cell": {"a": 3.931, "c": 15.779}, "sites": [["Co", "1a", 0, 0, 0], ["Pd", "1c", 0.5, 0.5, 0], ["Pd", "1d", 0.5, 0.5, 0.5], ["Pd", "2h", 0.5, 0.5, 0.2451], ["Pd", "4i", 0, 0.5, 0.1173], ["Pd", "4i", 0, 0.5, 0.3729], ["Au", "1b", 0, 0, 0.5], ["Au", "2g", 0, 0, 0.2457]], "relaxed_in": "r²SCAN", "starting_structure": "a calculated one from the Alexandria database"}, "values": {"sites": null}, "ground_state": {"method": "r²SCAN", "program": "dft", "energy_above_hull_meV_per_atom": 9, "magnetic_order": "ferromagnetic", "kind_of_order_is_decided_in_this_method": false}, "notes_on_the_results": {"notes": ["The gradients are for atoms at rest. Vzz is the tensor's principal value of largest size, in 10²¹ V/m², and η its asymmetry. C_Q is the size of eQVzz/h, for ¹⁹⁷Au, which has spin 3/2 and Q = +547 mb (Stone, IAEA, INDC(NDS)-0833, 2021). A site's number counts its element's sites in the structure's order. None is given as a value, since a gradient at Au didn't settle.", "The gradient at Au1 didn't settle, since its Vzz of about −0.25 changes by 0.09 on a coarser mesh of k-points.", "At Au2, Vzz = +1.06 along c and η = 0, so ¹⁹⁷Au has C_Q = 14.0 MHz and its NQR line at 7.00 MHz.", "By Löwdin's projections, Au2's d orbitals hold 9.72 electrons, and dxy + dx²−y² − (dxz + dyz)/2 − dz² is 0.00, with z along the axis of Vzz. These counts move charge from anions to cations, so they compare only between sites with like neighbours, and to about 0.03 electron. A positive imbalance makes Vzz more positive, but uneven p orbitals, which aren't counted, often outweigh it.", "Vzz at other sites: Co −2.94, Pd1 −0.74, Pd2 +2.51, Pd3 +2.75, Pd4 −0.66, Pd5 +2.60.", "At another element's site that isn't called unsure, a coarser mesh of k-points may change the gradient by up to a quarter, or by 0.04 × 10²¹ V/m² where it is small.", "The remaining notes are on the crystal's structure and ground state.", "The magnetic order is undecided, since the states that were compared may fill their orbitals differently."]}, "run_times": {"this_property": ["r²SCAN single point with electric field gradients, 2 runs (16 atoms, spin-polarised, 800 eV cutoff): 2.3 min (768 k-points) and 3.4 min (392 k-points) on 16 vCPUs.", "r²SCAN single point (16 atoms, 864 k-points, spin-polarised): 3.7 min on 16 vCPUs (Intel Xeon).", "Together these used 2.5 vCPU-hours."]}}